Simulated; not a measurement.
{"formula": "Ac2AgPuO8", "space_group": "P-1", "property": "effective masses", "method": {"name": "r²SCAN without spin–orbit coupling or phonons, as the bare bands' conductivity masses, averaged over each edge's carriers at 300 K", "program": "The DFT code and BoltzTraP2 26.3.1"}, "notes": ["A carrier's mass is the harmonic mean over directions.", "The distance to the next band is the least at one k-point, among the states within 0.1 eV of the edge.", "A density-of-states mass is that of one band with both spins which would hold as many carriers.", "The moments are held in their order, which a real crystal may have lost at 300 K. Another order, even of nearly the same energy, can halve or double a heavy mass.", "In reality an actinide's 5f bands are much changed by spin–orbit coupling and by correlation, which are left out, so the figures for any edge that is made of them are only a rough guide.", "Coordinates of k are in the reciprocal axes of the conventional cell.", "The remaining notes are on the crystal's structure and ground state.", "A partly filled 5f shell has several states in r²SCAN, and a calculation can end in one that is up to 0.1 eV per atom above the lowest, with another gap and another ranking of the magnetic orders.", "r²SCAN puts the filled 5f levels of plutonium too high and the empty ones too low, so the real gap may be much wider than r²SCAN's, as it was by 1.5 to 2 eV in our tests of three dioxides.", "r²SCAN can choose the wrong magnetic order, or give one to a crystal that really has none."], "caution": "Some of these results are doubtful; see the notes after them.", "values": {"electron_mass_mₑ": 1.6, "electron_masses_by_direction_mₑ": {"at 19° from the normal to the ab plane": 1.0, "at 20° from [1−10]": 1.8, "at 17° from [110]": 3.2}, "electron_density_of_states_mass_mₑ": 1.1, "effective_density_of_conduction_states_at_300_K_per_cm3": 2.7e+19, "conduction_bottom_at": "zone-boundary point k = (0.5, 0.5, 0.5)", "distance_to_the_next_conduction_band_of_its_spin_eV": 0.45, "distance_to_the_conduction_bottom_of_the_other_spin_eV": 0.21, "hole_mass_mₑ": 5.4, "hole_masses_by_direction_mₑ": {"at 19° from [1−10]": 2.7, "at 11° from [101]": 8.4, "at 25° from [110]": 14}, "hole_density_of_states_mass_mₑ": 9.4, "effective_density_of_valence_states_at_300_K_per_cm3": 7.2e+20, "valence_top_at": "zone-boundary point k = (0, 0.5, 0)", "distance_to_the_next_valence_band_of_its_spin_eV": 0.0, "distance_to_the_valence_top_of_the_other_spin_eV": 0.01}, "structure": {"cell": {"a": 4.621, "b": 5.386, "c": 7.84, "alpha": 80.18, "beta": 85.26, "gamma": 81.03}, "sites": [["Ag", "1a", 0, 0, 0], ["Ac", "2i", 0.4562, 0.4289, 0.7664], ["Pu", "1b", 0, 0, 0.5], ["O", "2i", 0.0234, 0.1784, 0.7504], ["O", "2i", 0.1098, 0.2754, 0.3452], ["O", "2i", 0.3414, 0.7458, 0.9548], ["O", "2i", 0.3782, 0.7915, 0.4976]], "relaxed_in": "r²SCAN", "starting_structure": "a calculated one from the Alexandria database"}, "ground_state": {"method": "r²SCAN", "program": "dft", "energy_above_hull_meV_per_atom": 62, "magnetic_order": "ferromagnetic", "kind_of_order_is_decided_in_this_method": false}, "notes_on_the_results": {"notes": ["HSE06 puts the valence top at zone-boundary point k = (0.5, 0.5, 0), so the holes' masses may differ from these.", "The gap of these bands, 1.17 eV, is well under HSE06's, 2.29, so their edges may be other states than the real ones, or have other shapes.", "The remaining notes are on the crystal's structure and ground state.", "The ground state's moments on plutonium are the spins alone, without the orbital moments that spin–orbit coupling brings. The real moments on plutonium, and their order, may be quite different, or they may vanish.", "The magnetic order is undecided, since the lowest states are too close to rank with confidence.", "The gap depends on the order: in r²SCAN and on the same k-points, another state, with opposed spins and no net moment, has a gap that is 0.07 eV wider."], "on_the_method": {"known_error": "We have no test on magnets or on bands as narrow as its holes', whose masses depend strongly on the functional, and whose real carriers often hop as small polarons."}}, "run_times": {"this_property": ["r²SCAN single point with band energies, 6 runs (12 atoms, 240 k-points, spin-polarised): from 25 s (bands at 1 k-point) to 41 s (bands at 320 k-points) on 16 vCPUs (AMD EPYC), summing to 3.5 min.", "BoltzTraP2, band interpolation and Boltzmann transport (12 atoms, 11 bands, 671 irreducible k-points): 18 s on 4 vCPUs (AMD EPYC).", "Together these used 57 vCPU-minutes."]}}